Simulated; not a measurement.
{"formula": "YbSeO4", "space_group": "Cmcm", "property": "band gap", "method": {"name": "HSE06, without phonons or spin–orbit coupling, but for the values that name the coupling", "program": "dft", "known_error": "In our tests on two compounds of divalent ytterbium, HSE06's gap without spin–orbit coupling was 0.3 and 0.85 eV narrower than the measured one."}, "notes": ["The change that spin–orbit coupling makes to the gap is from HSE06 made self-consistent with it.", "HSE06 puts ytterbium's filled 4f levels too high, so a gap that starts from them is too narrow, and far too narrow with the coupling.", "The remaining notes are on the crystal's structure and ground state.", "r²SCAN binds trivalent Yb too weakly, by about 0.6 eV for each Yb atom beyond its usual error, and divalent YbCl₂ by 0.4, in our tests against measurement."], "caution": "The crystal's structure or ground state is in some doubt; see the notes after the results.", "values": {"band_gap_eV": 0.77, "gap_type": "direct", "valence_top_at": "Γ", "conduction_bottom_at": "Γ", "least_direct_gap_eV": 0.77, "band_gap_with_spin_orbit_eV": 0.27, "least_direct_gap_with_spin_orbit_eV": 0.27}, "structure": {"cell": {"a": 7.212, "b": 6.43, "c": 7.187}, "sites": [["Yb", "4c", 0, 0.1338, 0.25], ["Se", "4c", 0, 0.6407, 0.25], ["O", "8f", 0, 0.1953, 0.5687], ["O", "8g", 0.1839, 0.4824, 0.25]], "relaxed_in": "r²SCAN", "starting_structure": "a calculated one from the Open Quantum Materials Database"}, "ground_state": {"method": "r²SCAN", "program": "dft", "energy_above_hull_meV_per_atom": 186, "band_gap_eV": 0.0, "band_gap_with_spin_orbit_eV": 0.0, "magnetic_order": "none"}, "notes_on_the_results": {"notes": ["The structure was relaxed as a metal's, since r²SCAN leaves it no gap.", "The remaining notes are on the crystal's structure and ground state.", "Another structure of this formula, one built by analogy with a form of CaSeO₄, in space group Cmce, lies 61 meV per atom below the crystal.", "r²SCAN puts ytterbium's filled 4f states too high, which often closes a gap. In that functional the crystal's electrons nearly fill whole bands, so the real one may well be a semiconductor.", "Spin–orbit coupling takes the ground state's density of states at the Fermi level from 0.50 to 0.00 per eV per atom. So large a change may come from a sharp peak, and is then unreliable."]}, "run_times": {"this_property": ["HSE06 single point with band energies, 2 runs (12 atoms, 108 k-points): 1.9 min (bands at 4 k-points) and 2.2 min (bands at 9 k-points) on 16 vCPUs (Intel Xeon).", "r²SCAN+SOC single point with band energies (12 atoms, 150 k-points, with a search for the band edges over many further k-points): 15 s on 16 vCPUs (Intel Xeon).", "HSE06+SOC single point with band energies, 2 runs (12 atoms, 108 k-points): 6.3 min (bands at 2 k-points) and 7.0 min (bands at 4 k-points) on 32 vCPUs (Intel Xeon).", "Together these used 8.2 vCPU-hours."]}}